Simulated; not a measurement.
{"formula": "Ni9Al2Sn", "space_group": "P4/mmm", "property": "magnetic ground state among collinear orders", "method": {"name": "r²SCAN", "program": "dft", "known_error": "On metals of V to Ni other than oxides and halides in our tests, it told rightly whether a magnet has a net moment or is an antiferromagnet in 82 of 96, made strong magnets' net moments 14% too large on average, and gave moments to 13 of 22 that have no magnetic order. Its competing phases and elements may have used any of our builds. Put on one zero, their energies agreed within 0.13 meV per atom in nine of ten, but about one magnetic run in fifty ended in another state."}, "notes": ["The moments are spins alone, and a site's is that within a sphere whose radius is about 0.4 of its atom's shortest bond.", "A label such as Ni1 counts that element's sites, in the structure's order.", "The values with spin–orbit coupling rest on a further run, with no atom moved and the spins started along c. All the others leave it out.", "Moments that are too large can reverse the polarisation's sign, as they do in iron.", "In our tests r²SCAN made most magnetic metals' net moments too large, a few by over half. A weak moment can be several times too large, and even a large one may not be real."], "caution": "Some of these results are doubtful; see the notes after them.", "values": {"magnetic_order": "ferromagnetic", "kind_of_order_is_decided_in_this_method": false, "net_moment_μB_per_formula_unit": 2.09, "magnetisation_T": 0.18, "site_moments_μB": {"Ni1": 0.05, "Ni2": 0.38, "Ni3": 0.4, "Ni4": 0.23, "Al": -0.03}, "spin_polarisation_at_fermi_level_percent": -65, "with_spin_orbit": {"sizes_of_spin_moments_μB": {"Ni": {"from": 0.07, "to": 0.41}}, "net_spin_moment_μB_per_formula_unit": 2.2}, "without_it_on_the_same_k_points": {"sizes_of_spin_moments_μB": {"Ni": {"from": 0.07, "to": 0.41}}, "net_spin_moment_μB_per_formula_unit": 2.23}, "list_of_orders": [{"order": "parallel spins", "energy_meV_per_magnetic_atom": 0}, {"order": "spins opposed in none of the Ni3–Ni3 pairs at 3.45 Å and all of the Ni4–Ni4 pairs at 3.82 Å", "energy_meV_per_magnetic_atom": 0.3}, {"order": "spins opposed in all of the Ni3–Ni3 pairs at 3.45 Å and all of the Ni4–Ni4 pairs at 3.82 Å (0.4 μB on only 3/4 of the Ni)", "energy_meV_per_magnetic_atom": 11.2}]}, "structure": {"cell": {"a": 3.595, "c": 10.68}, "sites": [["Ni", "1a", 0, 0, 0], ["Ni", "2e", 0, 0.5, 0.5], ["Ni", "2g", 0, 0, 0.3385], ["Ni", "4i", 0, 0.5, 0.1787], ["Al", "2h", 0.5, 0.5, 0.3392], ["Sn", "1c", 0.5, 0.5, 0]], "relaxed_in": "r²SCAN", "starting_structure": "a calculated one from the Alexandria database"}, "ground_state": {"method": "r²SCAN", "program": "dft", "energy_above_hull_meV_per_atom": 11}, "notes_on_the_results": {"notes": ["By their coarse meshes of k-points, the list's energies can be several meV off.", "The polarisation is averaged over about 0.1 eV, and is negative since it favours the minority spin.", "The magnetic order is undecided, since the lowest states are too close to rank with confidence. One of them has opposed spins and no net moment, and the values are for another. DFT often gives a metal weak moments that the real one lacks, so this one's may not be real.", "This is the lowest state found from 57 collinear starts. The list's distances and energies, per magnetic atom, are from rougher runs with fewer k-points, on the structure relaxed from parallel spins. With the full k-points, and relaxed only where that promised a gain, the best other state lies within 0.1 meV per magnetic atom of it. The list leaves out the state without moments, which lies at +20. The atoms that count as magnetic here are 8/9 of the Ni."]}}